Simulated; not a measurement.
{"formula": "BiGaTe2", "space_group": "R-3m", "property": "spin–orbit splittings at the band edges", "method": {"name": "r²SCAN with spin–orbit coupling", "program": "dft", "known_error": "In our tests on 11 semiconductors with no atom heavier than tellurium, r²SCAN's split-off energies were typically 5% under the measured ones (in Carrier and Wei, arXiv:cond-mat/0403409), while its gaps are usually too narrow, and its spin splittings have had only one test against measurement (Sakano et al., arXiv:1205.3005)."}, "notes": ["The bands, and so the gap, were made self-consistent with spin–orbit coupling, with no atom moved.", "The remaining notes are on the crystal's structure and ground state.", "Without spin–orbit coupling, the gap in r²SCAN+rVV10 of a compound of Pb, Bi or Po can be far wider than the real one, as it is in PbTe and Bi₂Te₃.", "With spin–orbit coupling a gap in r²SCAN+rVV10 is usually too narrow, so it needn't be nearer the real one than the gap without."], "values": {"r²SCAN_gap_without_the_coupling_eV": 0.2, "r²SCAN_gap_with_the_coupling_eV": 0.0}, "structure": {"cell": {"a": 4.417, "c": 21.507}, "sites": [["Bi", "3a", 0, 0, 0], ["Ga", "3b", 0, 0, 0.5], ["Te", "6c", 0, 0, 0.2465]], "relaxed_in": "r²SCAN+rVV10", "starting_structure": "a calculated one from the Alexandria database"}, "ground_state": {"method": "r²SCAN+rVV10", "program": "dft", "energy_above_hull_meV_per_atom": 111, "magnetic_order": "none"}, "notes_on_the_results": {"notes": ["With the coupling any gap is under 0.05 eV in this functional, so there are no band edges to tell of.", "The remaining notes are on the crystal's structure and ground state.", "Spin–orbit coupling takes the ground state's density of states at the Fermi level from 0.00 to 0.02 per eV per atom."]}, "run_times": {"this_property": ["r²SCAN single point, 2 runs (4 atoms): 5 s (338 k-points) and 7 s (108 k-points) on 4 vCPUs.", "r²SCAN single point with band energies, 4 runs (4 atoms, 196 k-points): from 6 s (bands at 52 k-points) to 9 s (bands at 45 k-points) on 4 vCPUs, summing to 29 s.", "r²SCAN+SOC single point with band energies (4 atoms, 108 k-points, with a search for the band edges over many further k-points): 10 s on 16 vCPUs (AMD EPYC).", "Together these used 5.4 vCPU-minutes."]}}